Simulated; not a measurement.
{"formula": "CoPdCl4", "space_group": "C2/c", "property": "Bader charges", "method": {"name": "r²SCAN+U+rVV10 (U = 2.3 eV on Co), with Bader's analysis of the density", "program": "our DFT code", "known_error": "In our tests on over 100 crystals, our DFT code's and VASP's mean charges of an element differed by 0.01 e in the median, and by about 0.3 e at most, in perchlorates, where our DFT code's match a calculation with all the electrons."}, "notes": ["Sites are numbered by element in the order of the structure's list, and are given only where an element's atoms differ by 0.05 e or more.", "A Bader charge is not an oxidation state: in a salt it's usually smaller, and in an alloy it also counts how the atoms share the space.", "Our own script averages the atoms' charges, and gives any maximum of the density on a bond between two like atoms of a non-metal or metalloid to those atoms.", "The remaining notes are on the crystal's structure and ground state.", "In our tests on five chlorides and bromides, the gap in r²SCAN with a U was up to 1.5 eV too narrow.", "r²SCAN+U+rVV10 can choose the wrong magnetic order, or give one to a crystal that really has none."], "structure": {"cell": {"a": 6.758, "b": 13.591, "c": 6.617, "beta": 118.3}, "sites": [["Co", "4e", 0, 0.0641, 0.25], ["Pd", "4e", 0, 0.5592, 0.25], ["Cl", "8f", 0.229, 0.0609, 0.6871], ["Cl", "8f", 0.2456, 0.1787, 0.2182]], "relaxed_in": "r²SCAN+U+rVV10 (U = 2.3 eV on Co)", "starting_structure": "a calculated one from the Alexandria database"}, "values": {"mean_charges_e": {"Co": 1.26, "Pd": 0.69, "Cl": -0.49}, "charges_of_unlike_sites_e": {"Cl1": -0.52, "Cl2": -0.45}, "mean_basin_volumes_Å3": {"Co": 10.6, "Pd": 17.1, "Cl": 26.4}}, "ground_state": {"method": "r²SCAN+U+rVV10", "program": "our DFT code", "energy_above_hull_meV_per_atom": 49, "magnetic_order": "antiferromagnetic"}, "run_times": {"this_property": ["Our DFT code, r²SCAN+U+rVV10 single point with Bader charges (24 atoms, 96 k-points, spin-polarised): 2.7 min on 16 vCPUs (Intel Xeon)."]}}